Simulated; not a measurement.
{"formula": "Nb2Ni2Sn", "space_group": "Cmmm", "property": "Bader charges", "method": {"name": "r²SCAN, with Bader's analysis of the density", "program": "our DFT code", "known_error": "In our tests on over 100 crystals, our DFT code's and VASP's mean charges of an element differed by 0.01 e in the median, and by about 0.3 e at most, in perchlorates, where our DFT code's match a calculation with all the electrons."}, "notes": ["A Bader charge is not an oxidation state: in a salt it's usually smaller, and in an alloy it also counts how the atoms share the space.", "Our own script averages the atoms' charges, and gives any maximum of the density on a bond between two like atoms of a non-metal or metalloid to those atoms.", "Electrons between the atoms, as in an electride, count as an atom's unless the density has a maximum there.", "The values leave out spin–orbit coupling."], "caution": "The crystal's structure or ground state is in some doubt; see the notes after the results.", "structure": {"cell": {"a": 4.173, "b": 12.773, "c": 2.903}, "sites": [["Nb", "4i", 0, 0.131, 0], ["Ni", "4j", 0, 0.2996, 0.5], ["Sn", "2c", 0.5, 0, 0.5]], "relaxed_in": "r²SCAN", "starting_structure": "a calculated one from the Alexandria database"}, "values": {"mean_charges_e": {"Nb": 0.94, "Ni": -0.71, "Sn": -0.46}, "mean_basin_volumes_Å3": {"Nb": 14.9, "Ni": 13.3, "Sn": 20.9}}, "ground_state": {"method": "r²SCAN", "program": "our DFT code", "energy_above_hull_meV_per_atom": 79, "magnetic_order": "none"}, "notes_on_the_results": {"notes": ["The remaining notes are on the crystal's structure and ground state.", "Another structure of this formula, one built by analogy with a form of Zr₂Ni₂Sn, in space group P4_2/mnm, lies 62 meV per atom below the crystal."]}, "run_times": {"this_property": ["Our DFT code, r²SCAN single point with Bader charges (5 atoms, 1,188 k-points): 31 s on 4 vCPUs (Intel Xeon)."]}}